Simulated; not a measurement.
{"formula": "Li9Ge4", "space_group": "Cmcm", "property": "optical response and colour of a metal", "method": {"name": "r²SCAN", "program": "dft", "known_error": "In our tests on 21 metals, its reflectance near 633 nm missed the measured one by 4 percentage points in the median, but by 19 to 28 in copper, TiN and AuAl₂, and in an earlier test by 38 in VN."}, "notes": ["The spectrum is that of independent particles, without local fields or spin–orbit coupling. The free electrons' damping isn't calculated, but taken as 0.1 eV. The transitions between bands are smeared by 0.1 eV, and their lifetimes, which would smooth peaks and dips, are left out.", "The lowest plasmon is taken as the first energy at which ε₁ rises through zero with an ε₂ under 2, or under 5 if that zero is sharp. The strongest peak of energy loss can lie far higher. Over 8 eV ε₁ often grazes zero, so the plasmon can be many eV wide, and another zero could have counted. Its energy hasn't been tested against measurement.", "The remaining notes are on the crystal's structure and ground state.", "The crystal's structure is within 0.1 Å of space group P6_3/mmc."], "structure": {"cell": {"a": 4.442, "b": 7.686, "c": 23.584}, "sites": [["Li", "4c", 0, 0.1678, 0.25], ["Li", "8f", 0, 0.1674, 0.1312], ["Li", "8f", 0, 0.1671, 0.0164], ["Li", "8f", 0, 0.1662, 0.5937], ["Li", "8f", 0, 0.501, 0.1751], ["Ge", "8f", 0, 0.1655, 0.6997], ["Ge", "8f", 0, 0.5003, 0.0538]], "relaxed_in": "r²SCAN", "starting_structure": "a calculated one from the Materials Project"}, "values": {"unscreened_plasma_energy_of_free_electrons_eV": 3.82, "least_unscreened_plasma_energy_over_polarisations_eV": 3.31, "polarisation_of_plasmon_and_onset": "along b", "lowest_plasmon_eV": 13.39, "interband_onset_eV": null, "reflectance_percent": {"450 nm": 28, "550 nm": 27, "633 nm": 36, "650 nm": 39}, "permittivity_at_633_nm": {"ε1": 1.7, "ε2": 7.7}, "dip_in_reflectance": {"wavelength_nm": 530, "reflectance_percent": 26}, "interband_ε2": {"0.5 eV": 29, "0.75 eV": 28, "1 eV": 14, "1.25 eV": 8.9, "1.5 eV": 11, "2 eV": 7.4, "3 eV": 10, "5 eV": 7.4}, "colour_CIELAB": {"L*": 60, "a*": 9, "b*": 0, "C*": 9}, "sunlight_absorbed_by_an_opaque_piece_percent": 53, "daylight_through_a_10_nm_film_percent": 59, "width_of_hyperbolic_range_eV": 0.0, "absorption_of_a_small_sphere_in_water_um2_per_um3": {"400 to 700 nm": 17, "700 to 1350 nm": 13}, "mean_interband_ε2_from_800_to_2500_nm": 17}, "ground_state": {"method": "r²SCAN", "program": "dft", "energy_above_hull_meV_per_atom": 11, "magnetic_order": "none"}, "notes_on_the_results": {"notes": ["A reflectance is a flat surface's at normal incidence, and the colour is that of its mirror reflection in daylight. They and ε are means over polarisations. The film is free-standing, and the sunlight is AM1.5G. The sphere is far smaller than the wavelength, and a value for a range is a mean over photon energy. The dip is the lowest clear local minimum from 390 to 750 nm, and its place is only rough.", "The crystal is so anisotropic that the film is calculated from the whole tensor of ε, and not from its mean. The film's value is the daylight that passes through flat grains which are much wider than the wavelength, averaged over all their orientations, for unpolarised light that falls face on. A single crystal 10 nm thick would pass 48 to 72%, depending on its orientation. A film whose grains are far smaller than its thickness would pass 55%, by Bruggeman's effective medium. We haven't tested either model of the grains against a measured film, and grains of a size between them can give a value outside both.", "The free electrons' plasma energy is 3.82 eV (4.1 along a, 4.1 along b and 3.3 along c). The plasmon is given for light polarised along b, where the crystal conducts best. That polarisation's ε₁ first rises through zero at 2.04 eV, but with an ε₂ of 3.5 that is too damped to count as a plasmon. With such a loss a zero counts only if its width is under a fifth of its energy, and this one's width is 0.84 eV. The lowest zero that is sharp, or has little loss, is the plasmon at 13.39 eV.", "Up to 8 eV, the mean ε₂ of the transitions between bands has a local peak of 15 at 4.2 eV. For light polarised along b, the ε₂ of the transitions between bands is already over 1 at 0.3 eV, the lowest energy that is looked at, so no onset is given. A clear window, in which it stays under 1 just above the plasmon, is looked for only where the plasmon lies under 5 eV.", "At 633 nm, by axis, ε is −0.68 + 3.7i along a, −0.73 + 3.7i along b and 6.6 + 16i along c. Depending on the polarisation, it reflects 32% along a, 32% along b and 45% along c, a contrast of 13 points.", "Between 0.5 and 5 eV, a small sphere of it in water absorbs with its most prominent peak at 1.83 eV, where its cross-section for each volume is 31 μm² per μm³ and ε is −2.1 + 4.3i for the polarisation that absorbs most. By 5 eV that cross-section has risen further, to 70. The sphere's plasmon needs ε₁ near −3.5 and a small ε₂.", "From 2.98 eV to 4.37 eV, ε₁ is negative for one polarisation and positive for another, and that is the widest of several such stretches. But to count as hyperbolic it has to be larger in size than ε₂ in both, and no such range is 0.05 eV wide. Within that stretch it comes nearest at 3.92 eV, where ε is 9.6 + 12i along a, 9.7 + 12i along b and −6.2 + 11i along c.", "The remaining notes are on the crystal's structure and ground state.", "The crystal lies 11 meV per atom above another structure of this formula, one built by analogy with a form of Li₉Si₄, in space group C2/m."]}, "run_times": {"this_property": ["r²SCAN single point with independent-particle optics (26 atoms, 144 k-points, 36-point k-mesh for the optics, 207 bands, k·p interpolation between the k-points): 59 s on 16 vCPUs (AMD EPYC)."]}}